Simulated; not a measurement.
{"formula": "Ga3Bi", "space_group": "P6_3/mmc", "property": "optical response and colour of a metal", "method": {"name": "r²SCAN", "program": "dft", "known_error": "In our tests on 21 metals, its reflectance near 633 nm missed the measured one by 4 percentage points in the median, but by 19 to 28 in copper, TiN and AuAl₂, and in an earlier test by 38 in VN."}, "notes": ["The spectrum is that of independent particles, without local fields or spin–orbit coupling. The free electrons' damping isn't calculated, but taken as 0.1 eV. The transitions between bands are smeared by 0.1 eV, and their lifetimes, which would smooth peaks and dips, are left out.", "A reflectance is a flat surface's at normal incidence, and the colour is that of its mirror reflection in daylight. They and ε are means over polarisations. The film is free-standing and has that mean ε, and the sunlight is AM1.5G. The sphere is far smaller than the wavelength, and a value for a range is a mean over photon energy. The dip is the lowest clear local minimum from 390 to 750 nm, and its place is only rough.", "The lowest plasmon is taken as the first energy at which ε₁ rises through zero with an ε₂ under 2, or under 5 if that zero is sharp. The strongest peak of energy loss can lie far higher. Over 8 eV ε₁ often grazes zero, so the plasmon can be many eV wide, and another zero could have counted. Its energy hasn't been tested against measurement."], "caution": "The crystal's structure or ground state is in some doubt; see the notes after the results.", "structure": {"cell": {"a": 7.252, "c": 4.007}, "sites": [["Ga", "6h", 0.85, 0.7, 0.25], ["Bi", "2c", "1/3", "2/3", 0.25]], "relaxed_in": "r²SCAN", "starting_structure": "a calculated one from the Alexandria database"}, "values": {"unscreened_plasma_energy_of_free_electrons_eV": 7.39, "least_unscreened_plasma_energy_over_polarisations_eV": 6.65, "polarisation_of_plasmon_and_onset": "along c", "lowest_plasmon_eV": 13.59, "interband_onset_eV": null, "reflectance_percent": {"450 nm": 78, "550 nm": 79, "633 nm": 78, "650 nm": 78}, "permittivity_at_633_nm": {"ε1": -28, "ε2": 31}, "dip_in_reflectance": {"wavelength_nm": 490, "reflectance_percent": 76}, "interband_ε2": {"0.5 eV": 127, "0.75 eV": 98, "1 eV": 76, "1.25 eV": 70, "1.5 eV": 39, "2 eV": 30, "3 eV": 13, "5 eV": 2.4}, "plasmonic_quality_−ε1/ε2_at_633_nm": 0.91, "colour_CIELAB": {"L*": 91, "a*": 0, "b*": 0, "C*": 1}, "sunlight_absorbed_by_an_opaque_piece_percent": 18, "daylight_through_a_10_nm_film_percent": 11, "width_of_hyperbolic_range_eV": 0.0, "absorption_of_a_small_sphere_in_water_um2_per_um3": {"400 to 700 nm": 6.5, "700 to 1350 nm": 1.6}, "mean_interband_ε2_from_800_to_2500_nm": 80}, "ground_state": {"method": "r²SCAN", "program": "dft", "energy_above_hull_meV_per_atom": 207, "magnetic_order": "none"}, "notes_on_the_results": {"notes": ["The free electrons' plasma energy is 7.39 eV (6.6 across c and 8.7 along c). The plasmon is given for light polarised along c, where the crystal conducts best. With the transitions between bands, the lowest plasmon lies at 13.59 eV, where that polarisation's ε₁ rises through zero and ε₂, with the free electrons' part, is 0.22.", "For light polarised along c, the ε₂ of the transitions between bands is already over 1 at 0.3 eV, the lowest energy that is looked at, so no onset is given. A clear window, in which it stays under 1 just above the plasmon, is looked for only where the plasmon lies under 5 eV.", "At 633 nm, depending on the polarisation, it reflects 77% across c and 80% along c, a contrast of 2 points by the unrounded values.", "The absorption of a small sphere of it in water has no strong, clear peak between 0.5 and 5 eV, but rises to 57 μm² per μm³ by 5 eV. The sphere's plasmon needs ε₁ near −3.5 and a small ε₂.", "The remaining notes are on the crystal's structure and ground state.", "The crystal's relaxation moved far from the starting structure."]}, "run_times": {"this_property": ["r²SCAN single point with independent-particle optics (8 atoms, 396 k-points, 108 bands, k·p interpolation between the k-points): 1.9 min on 4 vCPUs (Intel Xeon)."]}}